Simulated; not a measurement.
{"formula": "Rb2HfMoN4", "space_group": "I-4", "property": "Bader charges", "method": {"name": "r²SCAN, with Bader's analysis of the density", "program": "our DFT code", "known_error": "In our tests on over 100 crystals, our DFT code's and VASP's mean charges of an element differed by 0.01 e in the median, and by about 0.3 e at most, in perchlorates, where our DFT code's match a calculation with all the electrons."}, "notes": ["A Bader charge is not an oxidation state: in a salt it's usually smaller, and in an alloy it also counts how the atoms share the space.", "Our own script averages the atoms' charges, and gives any maximum of the density on a bond between two like atoms of a non-metal or metalloid to those atoms.", "The values leave out spin–orbit coupling.", "The remaining notes are on the crystal's structure and ground state.", "One of its competing phases is an azide, and r²SCAN makes azides too stable beside N₂. So an azide can seem stable though the real one would release energy by giving off N₂.", "The gap in r²SCAN is typically 20 to 30% too narrow, by our tests."], "structure": {"cell": {"a": 6.016, "c": 8.68}, "sites": [["Rb", "2a", 0, 0, 0], ["Rb", "2c", 0, 0.5, 0.25], ["Hf", "2b", 0, 0, 0.5], ["Mo", "2d", 0, 0.5, 0.75], ["N", "8g", 0.0944, 0.2637, 0.6296]], "relaxed_in": "r²SCAN", "starting_structure": "a calculated one from the Open Quantum Materials Database"}, "values": {"mean_charges_e": {"Rb": 0.82, "Hf": 2.31, "Mo": 2.26, "N": -1.55}, "mean_basin_volumes_Å3": {"Rb": 26.2, "Hf": 13.3, "Mo": 12.0, "N": 19.8}}, "ground_state": {"method": "r²SCAN", "program": "our DFT code", "energy_above_hull_meV_per_atom": 8, "magnetic_order": "none"}, "run_times": {"this_property": ["Our DFT code, r²SCAN single point with Bader charges (8 atoms, 6×6×6 k-mesh): 15 s on 4 vCPUs (Intel Xeon)."]}}